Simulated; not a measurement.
{"formula": "SrMgZnF6", "space_group": "P-31c", "property": "point defect", "of": {"defect": "interstitial H"}, "method": {"name": "r²SCAN supercell at one k-point, searched from several starting structures in PBEsol, relaxed in VASP, given its energies by single points in our DFT code, corrected for its size, and set against HSE06's band edges", "program": "VASP 6.6.1 for the supercells' structures, with our DFT code for their energies, our DFT code for the band edges and the permittivity, and pydefect 0.10.1 for the correction", "known_error": "Hydrogen's levels were 0.07 eV from measured ones on average in eight semiconductors, though in wide gaps it came out deep where a shallow state is also seen; formation energies were 0.5 eV off for Schottky and Frenkel pairs, nearly all in halides, and a like calculation of neutral oxygen vacancies was 0.8 eV off. All those tests but the oxygen vacancies' had VASP's energies for the supercells, and not our DFT code's. The cells weren't relaxed again in our DFT code, which would usually change the energies only slightly."}, "notes": ["Charges from +1 to −1 were calculated, in a supercell of 72 atoms whose images lie 10.4 Å apart. There, at one mean-value k-point, away from Γ, VASP relaxed eleven defect structures with PBEsol, and then, with r²SCAN, the best at each charge that the defect held. A relaxation stops, often at its first step in the second functional, once it is predicted to gain under 4 meV more in the first or 8 meV in the second, and that gain is counted. One that runs out of steps may have up to 50 meV left. The size correction (after Kumagai and Oba) uses a static permittivity of 6.3 to 7.4 by axis.", "Only its likeliest places were calculated, so a lower one may have been missed. Only the nearest neighbours are listed, so longer bonds may be left out. HSE06 often makes so wide a gap too narrow, by a few tenths of an eV or, in the widest, by over 2 eV, so levels may lie further from one edge or both than is given, and one just inside the true gap may be missed. The edges' error also passes into the formation energies of charged states, and of those with a shallow or localised carrier.", "The remaining notes are on the crystal's structure and ground state.", "The gap of a halide in r²SCAN is typically 25 to 35% too narrow, by our tests."], "caution": "Some of these results are doubtful; see the notes after them.", "structure": {"cell": {"a": 5.268, "c": 10.397}, "sites": [["Sr", "2b", 0, 0, 0], ["Mg", "2c", "1/3", "2/3", 0.25], ["Zn", "2d", "2/3", "1/3", 0.25], ["F", "12i", 0.0065, 0.3696, 0.1439]], "relaxed_in": "r²SCAN", "starting_structure": "a calculated one from the Alexandria database"}, "values": {"host_band_gap_eV": 7.86, "stable_charges": [1, -1], "transition_levels": [{"charges": "+1/-1", "above_valence_band_eV": 5.43, "below_conduction_band_eV": 2.43}], "formation_energy_with_fermi_level_at_valence_band_top_eV": {"+1": -3.03, "0": 3.23, "-1": 7.83}, "formation_energy_with_fermi_level_in_mid_gap_eV": 0.9, "growth_for_these_energies": {"favours_the_defect": "most", "chemical_potentials_from_elements_at_0_K_eV": {"H": -0.71}, "in_equilibrium_with": ["H₂ gas at 1000 K and 1 bar"]}}, "ground_state": {"method": "r²SCAN", "program": "our DFT code", "energy_above_hull_meV_per_atom": 17, "magnetic_order": "none"}, "notes_on_the_results": {"notes": ["Aligned by the mean electrostatic potential, HSE06's valence-band top lies 1.34 eV below r²SCAN's, and its conduction-band bottom 0.42 eV above r²SCAN's, whose gap is 6.10 eV with the supercell's settings. Unless it is said below, a deep level stays put while those edges move, so its depth changes by that edge's shift.", "The formation energies and levels are from single points in our DFT code with r²SCAN, at the same k-point, on the structures that VASP relaxed: the perfect cell's and the defect's at charges of +1, 0 and −1. The elements' energies are our DFT code's too, as the chemical potentials are. The structures, the spins and the orbitals that decide which states count are VASP's. So are r²SCAN's own gap and band edges above.", "The level (+1/−1) takes more than one electron at once (negative U), and there the charge 0 lies 0.83 eV higher.", "At a charge of +1, it has 2 F at 1.14 to 1.18 Å. At a charge of −1, it has 1 Zn at 1.56 Å, and one F atom has moved 1.2 Å away from it.", "At a charge of −1 at least one starting structure didn't settle, or rearranged the whole cell, and is left out.", "H₂ is taken as no richer than at 1000 K and 1 bar, and all else is at 0 K. Steam and hydrogen's other gaseous compounds are counted only as solids at 0 K, so in a crystal that hydrogen reduces easily the true formation energy is higher. With the Fermi level less than 3.03 eV above the valence-band top, or less than 0.03 eV below the conduction-band bottom, its energy is below zero, so it would form until it had pushed the Fermi level back."]}, "run_times": {"this_property": ["Our DFT code, r²SCAN single point (18 atoms, 48 k-points): 7 s on 4 vCPUs (Intel Xeon).", "Our DFT code, HSE06 single point with band energies (18 atoms, 32 k-points, bands at 1 k-point): 26 s on 16 vCPUs (AMD EPYC).", "Our DFT code, r²SCAN single point with band energies (18 atoms, 75 k-points, bands at 4 k-points): 9 s on 4 vCPUs (Intel Xeon).", "Our DFT code, r²SCAN DFPT Γ-point phonons, permittivity and Born charges with their ground state (18 atoms, 48 k-points, further k-points of its own for the field's response): 34 s on 16 vCPUs (AMD EPYC).", "pydefect, finite-size charge corrections, 11 runs: 2 to 4 s each on 4 vCPUs (AMD EPYC), summing to 30 s.", "Our DFT code, r²SCAN single point, 4 runs (1 k-point): from 16 s (72 atoms) to 39 s (73 atoms, spin-polarised) on 4 vCPUs (Intel Xeon), summing to 91 s.", "Its runs, timed or not, include those on the perfect crystal, and any on an element, but not those behind its hull of competing phases."]}}